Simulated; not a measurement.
{"property": "how strain changes a point defect's energies", "host": "bcc Nb", "formula": "Nb", "defect": "Si on a site of Nb", "symbol": "Si_Nb", "method": "Plane-wave PAW DFT, in a supercell of 128 sites with 6×6×6 k-points, Methfessel–Paxton smearing of 0.2 eV and the defect's own symmetry, at 0 K and without vibrations, dispersion or spin–orbit coupling. It started on that site and was rattled and relaxed, and no other site was searched. PBEsol relaxed the atoms to 0.005 eV/Å without strain, and to 0.01 at each strain of the series. r²SCAN and RPBE each moved the atoms again, without strain. Each method has its own lattice and elastic constants, and its cutoff's middle is 390 eV in PBEsol, 450 eV in r²SCAN and 390 eV in RPBE. Each relaxed cell was searched for lower electronic states of that symmetry. A strained one starts from the unstrained structure and magnetic order, so another form may come lower under strain. Dipoles come from the stress less the perfect supercell's, averaged over the defect's own symmetry.", "known_error": "On about 4×4×4 k-points the main method (PBEsol, or RPBE in Fe, Co and Ni) missed 63 measured volumes of solutes and vacancies in elemental metals by just over 25% of their mean size on average, with every clear sign right, which narrowly fails a mark that was set beforehand. It was worst in iron and for both vacancies that were checked, whose contractions came out about twice the measured ones. No compound was checked. The series' departures from straight lines depend on the k-mesh, and are unsure.", "definitions": "Strain and stress are positive in tension. The conventional cell's a lies along x and its b in the plane of x and y, and tensors are listed as xx, yy, zz, yz, xz and xy. The elastic dipole is minus the formation energy's slope in the strain, with the atoms' chemical potentials fixed. The relaxation volume is that energy's slope in the pressure, where 1 Å³ is 6.24 meV/GPa. It's the crystal's change of volume at a fixed number of sites. An atom's listed neighbours are only its nearest, and may leave out bonds that are over about a tenth longer. Under biaxial strain the crystal is a film on the named plane with a free face, and under uniaxial stress a bar along the named direction with free sides, both by linear elasticity.", "notes": ["PBEsol's C44 for niobium is about half the measured one."], "host_crystal": {"space_group": "Im-3m", "a_b_c_Å": {"PBEsol": [3.271, 3.271, 3.271], "r²SCAN": [3.303, 3.303, 3.303], "RPBE": [3.329, 3.329, 3.329]}, "volume_per_atom_Å3": {"PBEsol": 17.51, "r²SCAN": 18.02, "RPBE": 18.45}, "bulk_modulus_GPa": {"PBEsol": 182, "r²SCAN": 175, "RPBE": 163}, "elastic_constants_in_PBEsol_GPa": {"C11": 265, "C12": 141, "C44": 15}}, "structure_in_PBEsol": {"point_group_within_0.04_Å": "m-3m", "in_words": "One Si has 8 Nb at 2.82 Å, and lies on a site of Nb, which in the perfect crystal has 8 neighbours at a mean 2.83 Å.", "nearest_atoms_Å": ["Si 0.00 0.00 0.00", "Nb 1.63 1.63 -1.63", "Nb -1.63 -1.63 1.63", "Nb -1.63 -1.63 -1.63", "Nb -1.63 1.63 -1.63", "Nb 1.63 1.63 1.63", "Nb 1.63 -1.63 -1.63", "Nb 1.63 -1.63 1.63", "Nb -1.63 1.63 1.63"]}, "Bader_charges_and_volumes_in_PBEsol": "Si -0.95 e and 18.4 Å³", "elastic_dipole_eV": {"PBEsol": [-6.1, -6.1, -6.1, 0.0, 0.0, 0.0], "r²SCAN": [-6.4, -6.4, -6.4, 0.0, 0.0, 0.0], "RPBE": [-6.0, -6.0, -6.0, 0.0, 0.0, 0.0]}, "relaxation_volume_Å3": {"PBEsol": -5.4, "r²SCAN": -5.9, "RPBE": -5.9}, "slopes_of_the_formation_energy": {"meV_per_%_of_biaxial_strain": {"(1 1 0)": {"PBEsol": 30, "r²SCAN": 30, "RPBE": 31}}, "meV_per_%_of_strain_under_uniaxial_stress": {"[1 0 0]": {"PBEsol": 19, "r²SCAN": 19, "RPBE": 18}}}, "agreement_of_the_methods": "Each of the defect's volumes and slopes has 3 methods. Of the 3 that aren't close to zero, they agree on every sign, and their range is a median 8% of the largest size.", "series_in_PBEsol": {"hydrostatic_pressure": {"volume_change_%": [-1.5, 0.0, 1.5], "pressure_GPa": [2.82, 0.0, -2.65], "defect": {"change_in_formation_energy_meV": [-94, 0, 90], "mean_distance_from_Si_to_its_8_nearest_Nb_Å": [2.8, 2.816, 2.831]}}, "biaxial_strain_on_(1 1 0)": {"strain_%": [-2.0, -1.0, 0.0, 1.0, 2.0], "stress_GPa": [-2.98, -1.47, 0.0, 1.09, 1.8], "volume_change_per_unit_strain": 0.49, "defect": {"change_in_formation_energy_meV": [-70, -35, 0, 24, 64], "mean_distance_from_Si_to_its_8_nearest_Nb_Å": [2.805, 2.81, 2.816, 2.82, 2.824]}}, "uniaxial_stress_along_[1 0 0]": {"strain_%": [-1.0, 0.0, 1.0], "stress_GPa": [-1.64, 0.0, 1.69], "volume_change_per_unit_strain": 0.3, "defect": {"change_in_formation_energy_meV": [-23, 0, 14], "mean_distance_from_Si_to_its_8_nearest_Nb_Å": [2.812, 2.816, 2.819]}}}, "run_times": ["PBEsol relaxation, in the DFT code (128 atoms): 65 s on 32 vCPUs (Intel Xeon).", "PBEsol relaxation and search for lower states of the perfect supercell, in the DFT code (128 atoms): 96 s on 32 vCPUs (AMD EPYC).", "PBEsol relaxation and search for lower states, in the DFT code (128 atoms): 255 s on 32 vCPUs (Intel Xeon).", "PBEsol relaxations and searches for lower states under strain of the perfect supercell, in the DFT code, 3 runs (128 atoms): 195 to 1,196 s each on 32 vCPUs (AMD EPYC).", "PBEsol relaxations and searches for lower states under strain, in the DFT code, 3 runs (128 atoms): 484 to 1,988 s each on 32 vCPUs (AMD EPYC, Intel Xeon).", "r²SCAN relaxation and search for lower states of the perfect supercell, in the DFT code (128 atoms): 121 s on 32 vCPUs (AMD EPYC).", "r²SCAN relaxation and search for lower states, in the DFT code (128 atoms): 464 s on 32 vCPUs (AMD EPYC).", "RPBE relaxation and search for lower states of the perfect supercell, in the DFT code (128 atoms): 129 s on 32 vCPUs (AMD EPYC).", "RPBE relaxation and search for lower states, in the DFT code (128 atoms): 334 s on 32 vCPUs (Intel Xeon)."]}